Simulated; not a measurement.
{"formula": "C15H21NO2", "space_group": "P-1", "property": "effective masses", "method": {"name": "r²SCAN+rVV10 without spin–orbit coupling or phonons, as the bare bands' conductivity masses, averaged over each edge's carriers at 300 K", "program": "The DFT code and BoltzTraP2 26.3.1"}, "notes": ["A carrier's mass is the harmonic mean over directions.", "The distance to the next band is the least at one k-point, among the states within 0.1 eV of the edge.", "A density-of-states mass gives the effective density of states at 300 K, and can lie under the conductivity mass where a band isn't parabolic.", "Coordinates of k are in the reciprocal axes of the conventional cell.", "The remaining notes are on the crystal's structure and ground state.", "In a crystal of molecules, the gap in r²SCAN+rVV10 was typically 35 to 45% narrower than by G₀W₀ in our tests."], "structure": {"cell": {"a": 6.003, "b": 10.917, "c": 11.116, "alpha": 118.12, "beta": 101.68, "gamma": 90.8}, "sites": [["C", "2i", 0.0131, 0.1266, 0.2924], ["C", "2i", 0.0507, 0.7266, 0.6819], ["C", "2i", 0.0657, 0.1323, 0.4363], ["C", "2i", 0.0389, 0.3545, 0.0305], ["C", "2i", 0.0945, 0.7102, 0.8133], ["C", "2i", 0.083, 0.338, 0.1494], ["C", "2i", 0.1814, 0.3059, 0.6942], ["C", "2i", 0.1823, 0.6775, 0.053], ["C", "2i", 0.1892, 0.9867, 0.8032], ["C", "2i", 0.2164, 0.0896, 0.2239], ["C", "2i", 0.2507, 0.2501, 0.5534], ["C", "2i", 0.2789, 0.3761, 0.5313], ["C", "2i", 0.3157, 0.7433, 0.8985], ["C", "2i", 0.3592, 0.7269, 0.0174], ["C", "2i", 0.4851, 0.1974, 0.5674], ["H", "2i", -0.0227, 0.6465, 0.3084], ["H", "2i", 0.0944, 0.8568, 0.5295], ["H", "2i", 0.1166, 0.0314, 0.4226], ["H", "2i", 0.1527, 0.219, 0.7146], ["H", "2i", 0.134, 0.0888, 0.8261], ["H", "2i", 0.1714, 0.466, 0.4141], ["H", "2i", 0.2165, 0.6637, 0.1451], ["H", "2i", 0.178, 0.3938, 0.0042], ["H", "2i", 0.1682, 0.0733, 0.1167], ["H", "2i", 0.2476, 0.9879, 0.9035], ["H", "2i", 0.2565, 0.3652, 0.2136], ["H", "2i", 0.3152, 0.3848, 0.78], ["H", "2i", 0.2668, -0.0087, 0.2173], ["H", "2i", 0.3172, 0.6264, 0.6287], ["H", "2i", 0.3339, 0.9728, 0.7546], ["H", "2i", 0.3655, 0.1693, 0.2811], ["H", "2i", 0.4549, 0.7808, 0.8708], ["H", "2i", 0.3826, 0.7153, 0.3594], ["H", "2i", 0.4787, 0.1227, 0.6066], ["H", "2i", 0.4672, 0.8542, 0.5331], ["H", "2i", 0.532, 0.7531, 0.0824], ["O", "2i", 0.2464, 0.7066, 0.6258], ["O", "2i", 0.4234, 0.4784, 0.6176], ["N", "2i", 0.143, 0.3777, 0.4204]], "relaxed_in": "r²SCAN+rVV10", "starting_structure": "a measured one from the Crystallography Open Database"}, "values": {"electron_mass_mₑ": 9.1, "electron_masses_by_direction_mₑ": {"at 9° from [1−10]": 5.6, "at 22° from [10−1]": 9.6, "at 11° from [111]": 22}, "electron_density_of_states_mass_mₑ": 9.9, "effective_density_of_conduction_states_at_300_K_per_cm3": 7.8e+20, "conduction_bottom_at": "Γ", "distance_to_the_next_conduction_band_eV": 0.01, "hole_mass_mₑ": 21, "hole_masses_by_direction_mₑ": {"at 12° from c": 14, "at 20° from the normal to the ac plane": 22, "at 21° from a": 38}, "hole_density_of_states_mass_mₑ": 13, "effective_density_of_valence_states_at_300_K_per_cm3": 1.2e+21, "valence_top_at": "zone-boundary point k = (0, 0.5, 0)", "distance_to_the_next_valence_band_eV": 0.01}, "ground_state": {"method": "r²SCAN+rVV10", "program": "dft", "energy_above_hull_meV_per_atom": 106, "magnetic_order": "none"}, "notes_on_the_results": {"notes": ["The valence band comes within 0.02 eV of its top at Γ too.", "The remaining notes are on the crystal's structure and ground state.", "Its volume ends 8% smaller than in the measured structure from which it began. The calculation leaves out thermal and zero-point expansion."], "on_the_method": {"known_error": "We have no test on crystals of molecules or on bands as narrow as its electrons' and holes', whose masses depend strongly on the functional, and whose real carriers often hop as small polarons."}}, "run_times": {"this_property": ["r²SCAN+rVV10 single point with band energies, 6 runs (78 atoms, 16 k-points): from 14 s (bands at 1 k-point) to 2.5 min (bands at 320 k-points) on 16 vCPUs (Intel Xeon), summing to 6.3 min.", "BoltzTraP2, band interpolation and Boltzmann transport (78 atoms, 12 bands, 430 irreducible k-points): 6 s on 4 vCPUs (Intel Xeon).", "Together these used 1.7 vCPU-hours."]}}